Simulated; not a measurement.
{"formula": "K2ThPuTe4", "space_group": "P2/m", "property": "relaxed structure and formation energy", "method": {"name": "r²SCAN+rVV10", "program": "dft", "known_error": "On compounds of Pa to Cm in our tests, with or without rVV10, it missed over 50 measured formation enthalpies by 0.07 to 0.08 eV per atom and 147 volumes by 2.2% on average."}, "notes": ["A learned potential took the relaxation's first steps, and DFT finished it. No distortion of lower symmetry was looked for, except any that an order of spins or orbitals brings, so the crystal may be unstable against one.", "The values with spin–orbit coupling rest on a further run, with no atom moved and the spins started along c. All the others leave it out. With Pa to Cm we haven't tested the coupling's effect on the formation energy against measurement, and it can differ much between functionals and between programs.", "The hull is built from a list of measured and predicted phases of these elements, in the same method. Most of those were relaxed by a learned potential and then loosely by DFT, which in a few left the potential's cell as it was.", "In our tests the cohesive energies of Th to Cm missed by up to 1 eV per atom.", "The density takes Pu's mass number as 244.", "The states at the Fermi level are averaged over about 0.1 eV.", "A label such as K1 counts that element's sites, in the structure's order.", "The formation energy is relative to bcc K, fcc Th, distorted δ-Pu (not its usual form, antiferromagnetic in r²SCAN+rVV10, unlike the real metal) and trigonal Te.", "Our list of phases has no other structure of this formula, so none was compared.", "A partly filled 5f shell has several states in r²SCAN, and a calculation can end in one that is up to 0.1 eV per atom above the lowest, with another gap and another ranking of the magnetic orders. In our tests, r²SCAN's volumes for metals with moments on plutonium ran from 6% too small to 10% too large.", "The moments on plutonium are the spins alone, without the orbital moment, which opposes the spin and is usually as large or larger. The real moments on plutonium, and their order, may be quite different, and in many such metals they vanish. With five 5f electrons plutonium's real moment is about 1 μB at most, and with six it is zero, so a larger spin here doesn't mean a larger real moment.", "Thorium and plutonium have no stable isotopes, so this crystal is radioactive.", "DFT can miss strong correlation in the 5f bands of plutonium, so the real states at the Fermi level may be quite different.", "r²SCAN+rVV10 can give a metal moments that are too large, or that the real one lacks, and can choose the wrong order."], "values": {"formation_energy_eV_per_atom": -1.452, "energy_above_hull_meV_per_atom": 13, "cohesive_energy_eV_per_atom": 4.19, "band_gap_eV": 0.0, "states_at_fermi_level_per_eV_per_atom": 0.53, "unenhanced_sommerfeld_coefficient_mJ_per_K2_per_mol_of_atoms": 1.24, "density_g_per_cm3": 6.02, "volume_Å3_per_atom": 36.72, "magnetic_order": "antiferromagnetic", "kind_of_order_is_decided_in_this_method": true, "net_moment_μB_per_formula_unit": 0.0, "formation_energy_with_spin_orbit_eV_per_atom": -1.424, "band_gap_with_spin_orbit_eV": 0.0, "states_at_fermi_level_with_spin_orbit_per_eV_per_atom": 0.66, "dimensions_of_bonding": 3, "is_polar": false, "nearest_neighbours_Å": {"Th–Te": 3.14, "Pu–Te": 3.2, "K–Te": 3.46}, "neighbours": {"K1": "6 Te (2 at 3.46 and 4 at 3.48 Å) [KTe₆ octahedron, angles 81 to 99°]", "K2": "6 Te (4 at 3.50 and 2 at 3.52 Å) [KTe₆ octahedron, angles 82 to 98°]", "Th": "6 Te (2 at 3.14 and 4 at 3.17 Å) [ThTe₆ octahedron]", "Pu": "6 Te at 3.20 Å [PuTe₆ octahedron]", "Te1": "2 Th at 3.17 Å, 1 Pu at 3.20 Å and 3 K (1 at 3.46 and 2 at 3.50 Å)", "Te2": "1 Th at 3.14 Å, 2 Pu at 3.20 Å and 3 K (2 at 3.48 and 1 at 3.52 Å)"}, "lowest_mixture_of_other_formulas": [{"formula": "K2ThTe3", "space_group": "C2/m", "share_of_atoms": 0.75, "formation_energy_eV_per_atom": -1.471, "structure_is_by_analogy": true}, {"formula": "PuTe", "space_group": "Fm-3m", "share_of_atoms": 0.25, "formation_energy_eV_per_atom": -1.446, "structure_is_from": "the Materials Project"}], "energy_above_that_mixture_meV_per_atom": 13}, "structure": {"cell": {"a": 7.905, "b": 4.58, "c": 8.529, "beta": 107.97}, "sites": [["K", "1a", 0, 0, 0], ["K", "1e", 0.5, 0.5, 0], ["Th", "1f", 0, 0.5, 0.5], ["Pu", "1g", 0.5, 0, 0.5], ["Te", "2m", 0.2359, 0, 0.7194], ["Te", "2n", 0.2551, 0.5, 0.2817]], "relaxed_in": "r²SCAN+rVV10", "before_relaxation": {"source": "a calculated one from the Alexandria database", "space_group": "P2/m", "cell": {"a": 7.922, "b": 4.585, "c": 8.686, "beta": 107.69}, "sites": [["K", "1a", 0, 0, 0], ["K", "1e", 0.5, 0.5, 0], ["Th", "1f", 0, 0.5, 0.5], ["Pu", "1g", 0.5, 0, 0.5], ["Te", "2m", 0.2353, 0, 0.7156], ["Te", "2n", 0.2584, 0.5, 0.2869]]}}, "notes_on_the_results": {"notes": ["Through its 6 Te, Th shares edges with 2 Th and 4 Pu. Through its 6 Te, Pu shares edges with 4 Th and 2 Pu. That count leaves out K."]}, "run_times": {"relaxation_and_ground_state": ["The learned potential PET-OMat, first guess at the structure, which DFT may not use (8 atoms): 8 s on 4 vCPUs (Intel Xeon).", "r²SCAN+rVV10 single point (8 atoms, 32 k-points, spin-polarised): 2.2 min on 4 vCPUs (Intel Xeon).", "r²SCAN+rVV10 single point, 14 runs (spin-polarised, light settings): from 41 s (16 atoms, 80 k-points) to 15 min (32 atoms, 45 k-points) on 16 vCPUs, summing to 31 min.", "r²SCAN+rVV10 relaxation, with its SCF unconverged (8 atoms, 140 k-points, spin-polarised): 3.5 min on 16 vCPUs (Intel Xeon).", "r²SCAN+rVV10 relaxation, 4 runs (spin-polarised): from 7.1 min (8 atoms, 300 k-points, 4 steps) to 25 min (8 atoms, 140 k-points, 8 steps) on 16 vCPUs (Intel Xeon), summing to 66 min.", "r²SCAN+rVV10 single point with band energies (16 atoms, 160 k-points, bands at 146 k-points, spin-polarised): 6.9 min on 16 vCPUs (Intel Xeon).", "r²SCAN+rVV10 single point with density of states (16 atoms, 40 k-points, 320-point k-mesh for the density of states, spin-polarised): 4.2 min on 16 vCPUs (Intel Xeon).", "r²SCAN+rVV10+SOC single point with density of states (16 atoms, 40 k-points, 320-point k-mesh for the density of states): 53 min on 16 vCPUs (AMD EPYC).", "Together these used 44 vCPU-hours."]}}